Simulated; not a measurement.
{"formula": "FrBe2(BO3)F2", "space_group": "R32", "property": "spin–orbit splittings at the band edges", "method": {"name": "r²SCAN with spin–orbit coupling", "program": "dft", "known_error": "In our tests on 11 semiconductors with no atom heavier than tellurium, r²SCAN's split-off energies were typically 5% under the measured ones (in Carrier and Wei, arXiv:cond-mat/0403409), while its gaps are usually too narrow, and its spin splittings have had only one test against measurement (Sakano et al., arXiv:1205.3005)."}, "notes": ["The bands, and so the gap, were made self-consistent with spin–orbit coupling, with no atom moved.", "Coordinates of k are in the reciprocal axes of the conventional cell.", "The remaining notes are on the crystal's structure and ground state.", "Nearly all the compounds of Fr from which the hull is built are copies of like elements' compounds, so a missing competing phase is likelier than usual.", "The gap in r²SCAN is typically 20 to 30% too narrow, by our tests."], "structure": {"cell": {"a": 4.464, "c": 22.026}, "sites": [["Fr", "3a", 0, 0, 0], ["Be", "6c", 0, 0, 0.1915], ["B", "3b", 0, 0, 0.5], ["O", "9e", 0.6923, 0, 0.5], ["F", "6c", 0, 0, 0.2612]], "relaxed_in": "r²SCAN", "starting_structure": "a guess, made by putting other elements into another crystal's structure, with its cell estimated from like compounds, by learned potentials and a fit to DFT's volumes"}, "values": {"r²SCAN_gap_without_the_coupling_eV": 6.18, "r²SCAN_gap_with_the_coupling_eV": 6.16, "valence_top_at": "near k = (0, 0, 1.16)", "conduction_bottom_at": "Γ", "valence_spin_splitting_meV": 16, "valence_spin_splitting_coefficient_α_eV_Å": 0.09, "conduction_spin_splitting_meV": 0, "conduction_spin_splitting_coefficient_α_eV_Å": "under 0.05"}, "ground_state": {"method": "r²SCAN", "program": "dft", "energy_above_hull_meV_per_atom": 0, "magnetic_order": "none"}, "notes_on_the_results": {"notes": ["Without the coupling, neither edge is a threefold level that lies clear of the other bands, so no split-off energy is given.", "Spins at the valence edge: the band's two branches lie 16 meV apart. The edge lies 0.098 Å⁻¹ from the zone-boundary point k = (0, 0, 1.5), where time reversal makes them meet, and 4.6 meV higher than the band there. Near that point they part by 2αk, with a linear coefficient α of 0.09 eV Å along [0 0 1] and next to nothing across it. The spins keep mostly to one axis, along [0 0 1]. Their component along it makes up 100% of their squared length, with each direction of k weighted by its splitting squared. Rashba's pattern makes up 0% of the spins' squared length, with the same weights.", "Spins at the conduction edge: the band's two branches lie within 1 meV of each other. Near Γ they have no splitting that is linear in k, or one with a coefficient under 0.05 eV Å."]}, "run_times": {"this_property": ["r²SCAN+SOC single point with band energies (9 atoms, 75 k-points, with a search for the band edges over many further k-points): 37 s on 16 vCPUs (Intel Xeon)."]}}